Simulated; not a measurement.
{"formula": "Sr2ZnSbP", "space_group": "P2_1/m", "property": "band gap under pressure", "method": {"name": "r²SCAN+rVV10, from cells of slightly less and more volume with the shape and atoms relaxed, at 0 K", "program": "dft", "known_error": "In our tests of r²SCAN on nine mostly stiff crystals without moments, the gap's dE/d ln V was on average 1.0 eV from the measured one and its dE/dP 7 meV per GPa, though a soft crystal's error per GPa can be many times that."}, "notes": ["The slopes leave out spin–orbit coupling, which can change them.", "The remaining notes are on the crystal's structure and ground state.", "Without spin–orbit coupling, a narrow gap in r²SCAN+rVV10 of a compound of Sb, Te, Hg or Tl can be too wide as well as too narrow."], "structure": {"cell": {"a": 7.528, "b": 4.423, "c": 9.309, "beta": 106.76}, "sites": [["Sr", "2e", 0.1894, 0.25, 0.3951], ["Sr", "2e", 0.2263, 0.25, 0.9698], ["Zn", "2e", 0.5143, 0.25, 0.7379], ["Sb", "2e", 0.6901, 0.25, 0.3018], ["P", "2e", 0.8259, 0.25, 0.8234]], "relaxed_in": "r²SCAN+rVV10", "starting_structure": "a calculated one from the Alexandria database"}, "values": {"gap_slope_with_pressure_meV_per_GPa": -47.0, "gap_slope_with_log_volume_eV": 1.75, "least_direct_gap_slope_with_log_volume_eV": 2.27, "hydrostatic_bulk_modulus_GPa": 37.2}, "ground_state": {"method": "r²SCAN+rVV10", "program": "dft", "energy_above_hull_meV_per_atom": 9, "band_gap_eV": 0.67, "band_gap_with_spin_orbit_eV": 0.64, "magnetic_order": "none"}, "notes_on_the_results": {"notes": ["With 2% less and more volume (steps of 0.02 in ln V), and the shape and atoms relaxed, the pressure changes by +0.77 and −0.72 GPa, which is a bulk modulus of 37.2 GPa. Each 1% of volume changes a by 0.45%, b by 0.18% and c by 0.45%, and the angles too.", "The r²SCAN+rVV10 gap changes by −36 meV when squeezed and by +34 meV when stretched, so dE/d ln V is 1.75 eV and dE/dP is −47.0 meV per GPa.", "The least direct gap changes by −46 meV when squeezed and by +44 meV when stretched, so its dE/d ln V is 2.27 eV and its dE/dP is −61.1 meV per GPa."]}, "run_times": {"this_property": ["r²SCAN+rVV10 relaxation in a fixed cell, 9 runs (10 atoms, 140 k-points): from 12 s (3 steps) to 20 s (5 steps) on 16 vCPUs (AMD EPYC), summing to 2.3 min.", "r²SCAN+rVV10 single point with band energies, 3 runs (10 atoms): from 9 s (80 k-points, bands at 63 k-points) to 10 s (72 k-points, bands at 63 k-points) on 16 vCPUs (AMD EPYC), summing to 28 s.", "Together these used 44 vCPU-minutes."]}}